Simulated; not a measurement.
{"formula": "Mg8Ir2Ga", "space_group": "C2/m", "property": "electric field gradients and quadrupole couplings", "method": {"name": "r²SCAN", "program": "dft", "known_error": "These runs use's own PAW data, which differ from the ground state's."}, "notes": ["The gradients are for atoms at rest. Vzz is the tensor's principal value of largest size. A coupling is the size of eQVzz/h, for the isotope's tabulated quadrupole moment Q (Stone, IAEA, INDC(NDS)-0833, 2021). A site's number counts its element's sites in the structure's order.", "Spin–orbit coupling is left out, which can move the gradients at and beside Ir. In our tests it moved some heavy elements' by next to nothing, and Bi's in Bi₂Se₃ by over half."], "caution": "Some of these results are doubtful; see the notes after them.", "values": {"sites": {"Mg1": {"Vzz_1e21_V_per_m2": -1.67, "asymmetry": 0.71, "isotope": "25Mg", "quadrupole_coupling_size_MHz": 8.03, "highest_NQR_line_MHz": 2.23}, "Mg2": {"Vzz_1e21_V_per_m2": -1.24, "asymmetry": 0.98, "isotope": "25Mg", "quadrupole_coupling_size_MHz": 5.98, "highest_NQR_line_MHz": 1.59}, "Mg3": {"Vzz_1e21_V_per_m2": -0.77, "asymmetry": 0.95, "isotope": "25Mg", "quadrupole_coupling_size_MHz": 3.71, "highest_NQR_line_MHz": 0.991}, "Mg4": {"Vzz_1e21_V_per_m2": -1.98, "asymmetry": 0.03, "isotope": "25Mg", "quadrupole_coupling_size_MHz": 9.51, "highest_NQR_line_MHz": 2.85}, "Ir": {"Vzz_1e21_V_per_m2": -7.12, "asymmetry": 0.08, "Vzz_axis": "at 60° to its shortest bond (to Mg)", "isotope": "191Ir", "quadrupole_coupling_size_MHz": 140, "highest_NQR_line_MHz": 70.3}, "Ga": {"Vzz_1e21_V_per_m2": 7.91, "asymmetry": 0.74, "isotope": "69Ga", "quadrupole_coupling_size_MHz": 32.7, "highest_NQR_line_MHz": 17.8}}}, "structure": {"cell": {"a": 14.503, "b": 4.467, "c": 6.765, "beta": 113.63}, "sites": [["Mg", "4i", 0.1242, 0, 0.4481], ["Mg", "4i", 0.1753, 0, 0.9151], ["Mg", "4i", 0.3309, 0, 0.7665], ["Mg", "4i", 0.47, 0, 0.2704], ["Ir", "4i", 0.3002, 0, 0.3391], ["Ga", "2a", 0, 0, 0]], "relaxed_in": "r²SCAN", "starting_structure": "a calculated one from the Alexandria database"}, "ground_state": {"method": "r²SCAN", "program": "dft", "energy_above_hull_meV_per_atom": 60, "magnetic_order": "none"}, "notes_on_the_results": {"notes": ["By Löwdin's projections in the DFT code, Ir's d orbitals hold 8.80 electrons, and dxy + dx²−y² − (dxz + dyz)/2 − dz² is 0.00, with z along the axis of Vzz. These counts move charge from anions to cations, so they compare only between sites with like neighbours, and to about 0.03 electron. A positive imbalance makes Vzz more positive, but uneven p orbitals, which aren't counted, often outweigh it.", "The gradient at Ir is less sure than the known error says.", "At Mg1, Mg2, Mg3, Mg4 and Ga, a coarser mesh of k-points may change the gradient by up to a quarter, or by 0.04 × 10²¹ V/m² where it is small.", "Where the asymmetry is near 1, Vzz's sign and axis say little."]}, "run_times": {"this_property": ["r²SCAN single point with electric field gradients (11 atoms, 1,024 k-points): 1.7 min on 4 vCPUs (Intel Xeon).", "r²SCAN single point with electric field gradients on a coarser k-mesh as a check (11 atoms, 432 k-points): 23 s on 4 vCPUs (Intel Xeon).", "r²SCAN single point (11 atoms, 432 k-points): 19 s on 16 vCPUs (AMD EPYC).", "Together these used 14 vCPU-minutes."]}}